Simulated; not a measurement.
{"material": "amorphous SiO₂/largely crystalline HfO₂ with an oxide layer of 75% Ta and 25% Y", "family": "dipole layers between amorphous silica and largely crystalline hafnia", "design": {"dopant": "Ta", "codopant": "Y", "share": 25}, "added_cations_1e14_per_cm2": {"Ta": 5.44, "Y": 1.81}, "method": "Learned potentials made this structure. NEP89 quenched the two films, and PET-MAD relaxed them, and then, with every mass set to 25 u, melted the middle of the stack at 5000 K, held it at 3200 K for 4.5 ps, cooled it to 1400 K in 9 ps and then to 100 K, and relaxed it. r²SCAN at 500 eV (PAW, Γ point, dipole correction) then relaxed it for up to 12 steps, towards 0.12 eV/Å. Atoms tagged 0 stayed where the potentials put them, and those tagged 2 moved as one body. The undoped stacks' and crystalline oxides' values were calculated beforehand in the DFT code, with the same PAW files. A threshold shift is the vacuum step of a blank, which is the same stack with a layer of HfO₂, less this stack's.", "check_against_measurements": "This method missed its check: for six elements, differences between mean shifts were 0.32 V off, where 0.25 was allowed and predicting no change gives 0.44. That supports a large change's direction, and not its size. The other quantities are unchecked. Measured with Y alone, in other stacks: −0.14 V for 0.1 nm of its oxide, and −0.22 V for 0.7 nm (Zheng et al., IEEE Transactions on Electron Devices, 2022).", "limits": "There is no silicon channel, gate metal or fixed charge, and the layer was put at the interface by hand. The potentials have no explicit long-range electrostatics. PET-MAD's energies favour large dipoles more than r²SCAN's do, so it probably exaggerates differences between layers. The slab's free faces can set its gap. The melt's height is fixed by an assumed volume for each oxide, which the added thickness mostly repeats.", "note": "This is one small glass. Its step scatters from glass to glass by 0.6 to 1.2 V, depending on the layer, so only the mean of many is a prediction. A state's shares are as the DFT code divides it among the atoms, and another division would give other shares.", "zero_of_the_shifts": "The blank only adds HfO₂ to HfO₂, which should shift nothing, yet its vacuum step lies 0.26 ± 0.05 V from that of the stack with no layer, for an unknown cause. So the zero of these shifts is unsure by about that much, and those from the blank were mostly more negative than the measured ones. This layer's mean shift is negative from the blank and positive from the stack with no layer, so the calculation doesn't show which way it moves a threshold.", "threshold_shift_of_all_cells_V": {"mean": -0.207, "standard_error": 0.069, "cells": 126, "mean_from_the_stack_with_no_layer": 0.056}, "r2SCAN": {"vacuum_step_hafnia_less_silica_eV": -0.997, "slab_gap_eV": 3.233, "highest_filled_state_shares": {"Si": 0.0, "O": 0.94, "Hf": 0.06, "Ta": 0.0, "Y": 0.0}, "lowest_empty_state_shares": {"Si": 0.03, "O": 0.34, "Hf": 0.03, "Ta": 0.6, "Y": 0.0}, "threshold_shift_V": 0.036, "largest_force_left_eV_per_angstrom": 0.754, "dopants": {"Ta": {"effective_coordination_number": 4.97, "oxygen_bond_angstrom": 1.939, "share_of_its_oxygens_on_Si": 0.2, "share_of_its_oxygens_on_Hf": 0.56}, "Y": {"effective_coordination_number": 6.17, "oxygen_bond_angstrom": 2.305, "share_of_its_oxygens_on_Si": 0.36, "share_of_its_oxygens_on_Hf": 0.64}}, "Si_O_Si_bridges": 44, "oxygens_on_one_Si": 8, "O_O_bonds": 0}, "structure_from_the_learned_potentials": {"cell_angstrom": [10.5, 10.5, 29.0], "elements": "Si O Si O O Si Si O Si O O O O Si O Si O O O O Si O Si O O Si Si Si O O O O Si O O Si O O O Si O O O Si O Si O O O O O O O Si Si O O O O O O O Si Si Si O Si O O Si O O Hf Hf Hf Hf Hf O O O Hf Hf O Hf Hf O O O O O O Hf O O O O O O Hf Hf O Hf O O O O O O Hf O O O Hf O Hf O Hf Hf O O O O O Hf O Hf O O O O O Hf Hf O Hf Hf O O O O O O O O O O O O O O O Ta O O Y O Ta O Ta Y Ta O Ta O O O O O O Ta", "tags": "11110010100100000000010111100001010100101010001010110011000111111111001122212222211122112112121211111212111212122212112122121212122112212111212211111111111111111111111111", "positions_angstrom": [[7.228, 4.814, 8.895], [5.51, 2.049, 11.39], [1.569, 1.667, 11.104], [8.997, 9.715, 12.215], [0.617, 8.298, 5.521], [5.634, 7.336, 8.202], [5.55, 3.677, 11.165], [6.863, 6.361, 8.651], [0.014, 9.767, 11.71], [8.092, 10.269, 7.598], [0.619, 5.64, 5.657], [4.891, 7.809, 9.539], [3.835, 1.949, 5.031], [0.667, 4.243, 6.487], [4.625, 6.351, 7.376], [8.202, 0.136, 6.003], [4.425, 3.103, 7.272], [7.179, 9.641, 5.191], [0.771, 4.534, 8.086], [8.822, 2.155, 8.232], [4.677, 1.736, 8.111], [6.002, 4.066, 9.671], [8.435, 2.931, 6.865], [2.593, 9.194, 9.428], [6.651, 4.042, 12.295], [2.517, 4.618, 11.183], [4.299, 1.149, 10.856], [1.352, 7.004, 6.117], [7.817, 1.752, 5.88], [5.42, 7.312, 5.03], [9.778, 3.491, 6.165], [0.112, 9.422, 10.14], [3.579, 0.453, 5.674], [8.125, 1.751, 12.164], [2.006, 3.444, 6.054], [3.903, 8.804, 10.285], [9.753, 10.49, 5.523], [1.272, 7.04, 7.751], [3.463, 8.099, 11.706], [5.799, 8.831, 5.596], [4.744, 10.14, 10.58], [2.869, 7.014, 5.569], [2.984, 1.207, 11.769], [7.788, 0.97, 8.646], [6.238, 1.427, 8.435], [0.658, 9.84, 6.019], [8.441, 4.83, 9.988], [2.009, 0.063, 5.464], [10.469, 6.312, 10.088], [0.725, 9.852, 7.628], [7.857, 0.313, 10.117], [6.58, 10.008, 12.539], [3.978, 0.544, 7.252], [3.627, 3.347, 5.877], [9.178, 5.868, 11.059], [1.381, 1.091, 9.582], [5.976, 8.555, 7.189], [4.214, 4.76, 5.278], [7.401, 4.099, 7.388], [2.115, 5.591, 12.453], [8.313, 7.038, 11.706], [3.882, 1.9, 9.487], [7.328, 2.79, 13.11], [1.051, 5.898, 8.936], [7.782, 0.23, 11.733], [4.071, 4.262, 11.439], [1.224, 10.028, 9.129], [9.753, 5.117, 12.466], [4.566, 9.791, 5.113], [4.319, 6.324, 5.773], [0.52, 0.79, 11.996], [2.376, 5.526, 9.839], [6.936, 4.518, 22.439], [9.524, 2.764, 23.537], [4.273, 9.767, 23.53], [5.45, 2.91, 19.693], [9.526, 9.764, 23.535], [8.377, 1.018, 23.963], [5.527, 6.265, 21.954], [2.805, 6.266, 22.15], [1.69, 4.517, 22.441], [8.192, 4.686, 18.511], [6.755, 4.629, 20.28], [0.565, 6.004, 19.815], [9.523, 6.263, 23.537], [5.567, 4.52, 23.914], [9.632, 6.417, 18.374], [5.935, 9.938, 18.397], [0.317, 8.019, 23.903], [3.36, 9.636, 17.294], [0.615, 9.651, 15.03], [1.69, 8.018, 22.433], [9.008, 8.183, 16.051], [8.375, 4.517, 23.965], [1.207, 7.946, 20.26], [0.316, 4.513, 23.911], [4.174, 2.961, 17.926], [1.491, 0.937, 20.31], [0.066, 7.299, 16.891], [2.56, 9.709, 15.516], [6.772, 1.165, 20.369], [6.939, 8.012, 22.435], [4.309, 1.032, 19.591], [2.803, 2.769, 22.153], [4.323, 4.825, 19.435], [9.562, 1.095, 19.547], [8.85, 4.198, 16.722], [0.278, 2.759, 21.955], [0.345, 2.603, 19.86], [8.057, 6.263, 22.143], [9.03, 9.038, 19.652], [5.524, 2.775, 21.954], [6.94, 1.017, 22.435], [2.802, 9.768, 22.142], [0.334, 9.733, 19.715], [5.566, 1.019, 23.902], [5.912, 0.022, 14.456], [4.903, 9.497, 19.986], [8.377, 8.01, 23.963], [1.604, 4.391, 20.347], [8.052, 2.769, 22.149], [3.126, 8.021, 23.96], [8.036, 10.148, 14.746], [4.273, 2.769, 23.54], [0.93, 2.891, 17.966], [1.687, 1.017, 22.436], [8.306, 0.443, 17.27], [3.126, 1.016, 23.961], [0.216, 6.286, 15.133], [0.275, 9.768, 21.95], [5.567, 8.018, 23.906], [7.828, 10.48, 19.133], [4.263, 0.898, 17.555], [3.126, 4.52, 23.97], [4.275, 6.268, 23.539], [5.584, 6.43, 19.804], [5.526, 9.763, 21.947], [4.104, 7.741, 19.668], [6.563, 8.153, 20.353], [1.766, 6.009, 18.071], [0.282, 6.262, 21.956], [10.168, 1.456, 15.874], [0.317, 1.012, 23.909], [8.049, 9.764, 22.153], [8.033, 6.021, 14.792], [0.397, 9.215, 17.619], [5.735, 0.945, 16.25], [9.621, 4.318, 19.835], [2.531, 1.262, 16.083], [0.489, 3.617, 14.662], [4.451, 6.066, 16.823], [9.633, 4.896, 14.361], [6.13, 4.397, 15.639], [6.299, 1.944, 14.025], [7.426, 2.54, 16.165], [6.101, 7.735, 14.913], [9.482, 10.112, 15.985], [2.674, 7.763, 14.601], [2.206, 7.416, 12.899], [7.95, 7.977, 13.705], [1.187, 2.612, 16.156], [8.36, 3.357, 14.202], [3.329, 4.877, 17.666], [1.552, 3.293, 11.147], [6.811, 6.191, 17.946], [4.011, 10.159, 14.278], [6.936, 3.011, 18.306], [2.543, 4.054, 16.188], [0.769, 8.535, 12.485], [6.347, 6.142, 16.015]]}, "structure_after_r2SCAN": {"cell_angstrom": [10.5, 10.5, 29.0], "elements": "Si O Si O O Si Si O Si O O O O Si O Si O O O O Si O Si O O Si Si Si O O O O Si O O Si O O O Si O O O Si O Si O O O O O O O Si Si O O O O O O O Si Si Si O Si O O Si O O Hf Hf Hf Hf Hf O O O Hf Hf O Hf Hf O O O O O O Hf O O O O O O Hf Hf O Hf O O O O O O Hf O O O Hf O Hf O Hf Hf O O O O O Hf O Hf O O O O O Hf Hf O Hf Hf O O O O O O O O O O O O O O O Ta O O Y O Ta O Ta Y Ta O Ta O O O O O O Ta", "tags": "11110010100100000000010111100001010100101010001010110011000111111111001122212222211122112112121211111212111212122212112122121212122112212111212211111111111111111111111111", "positions_angstrom": [[7.24, 4.819, 8.881], [5.59, 2.062, 11.391], [1.69, 1.743, 11.052], [9.143, 9.842, 11.98], [0.617, 8.298, 5.521], [5.634, 7.336, 8.202], [5.602, 3.689, 11.152], [6.863, 6.361, 8.651], [0.198, 9.844, 11.666], [8.092, 10.269, 7.598], [0.619, 5.64, 5.657], [4.894, 7.786, 9.578], [3.835, 1.949, 5.031], [0.667, 4.243, 6.487], [4.625, 6.351, 7.376], [8.202, 0.136, 6.003], [4.425, 3.103, 7.272], [7.179, 9.641, 5.191], [0.771, 4.534, 8.086], [8.822, 2.155, 8.232], [4.677, 1.736, 8.111], [6.029, 4.052, 9.646], [8.435, 2.931, 6.865], [2.781, 9.28, 9.303], [6.742, 4.106, 12.228], [2.604, 4.706, 11.18], [4.39, 1.12, 10.898], [1.352, 7.004, 6.117], [7.817, 1.752, 5.88], [5.42, 7.312, 5.03], [9.778, 3.491, 6.165], [0.395, 9.372, 10.154], [3.579, 0.453, 5.674], [8.287, 1.895, 11.88], [2.006, 3.444, 6.054], [3.896, 8.769, 10.378], [9.753, 10.49, 5.523], [1.272, 7.04, 7.751], [3.202, 8.167, 11.761], [5.799, 8.831, 5.596], [4.783, 10.08, 10.743], [2.869, 7.014, 5.569], [3.067, 1.266, 11.788], [7.788, 0.97, 8.646], [6.238, 1.427, 8.435], [0.658, 9.84, 6.019], [8.479, 4.849, 9.928], [2.009, 0.063, 5.464], [10.508, 6.352, 9.998], [0.725, 9.852, 7.628], [7.827, 0.245, 10.051], [6.809, 10.105, 12.543], [3.978, 0.544, 7.252], [3.627, 3.347, 5.877], [9.237, 5.909, 10.95], [1.476, 1.134, 9.536], [5.976, 8.555, 7.189], [4.214, 4.76, 5.278], [7.401, 4.099, 7.388], [2.24, 5.705, 12.422], [8.437, 7.134, 11.57], [3.943, 1.847, 9.518], [7.544, 2.869, 12.931], [1.104, 5.895, 8.915], [7.908, 0.344, 11.639], [4.146, 4.3, 11.441], [1.378, 10.063, 9.075], [9.86, 5.154, 12.291], [4.566, 9.791, 5.113], [4.319, 6.324, 5.773], [0.63, 0.878, 11.936], [2.44, 5.55, 9.799], [7.75, 4.964, 21.996], [10.337, 3.21, 23.095], [5.087, 10.213, 23.087], [6.22, 3.337, 19.333], [10.339, 10.21, 23.092], [9.19, 1.464, 23.52], [6.341, 6.711, 21.512], [3.619, 6.712, 21.707], [2.503, 4.964, 21.999], [8.921, 5.073, 18.077], [7.58, 5.081, 19.847], [1.253, 6.445, 19.376], [10.336, 6.709, 23.094], [6.381, 4.966, 23.471], [10.337, 6.754, 17.849], [6.682, 10.226, 18.119], [1.13, 8.465, 23.461], [3.769, 10.188, 17.545], [1.269, 10.368, 14.636], [2.503, 8.464, 21.991], [9.814, 8.528, 15.522], [9.189, 4.964, 23.523], [2.034, 8.354, 19.829], [1.13, 4.959, 23.468], [4.789, 3.395, 17.593], [2.307, 1.394, 19.854], [0.85, 7.516, 16.321], [2.921, 10.028, 15.667], [7.648, 1.617, 19.939], [7.752, 8.458, 21.992], [5.138, 1.53, 19.317], [3.616, 3.215, 21.711], [5.099, 5.238, 19.033], [10.365, 1.426, 19.094], [9.56, 4.53, 16.198], [1.092, 3.206, 21.513], [1.049, 2.982, 19.451], [8.871, 6.709, 21.701], [9.962, 9.338, 19.225], [6.338, 3.221, 21.511], [7.754, 1.463, 21.993], [3.616, 10.214, 21.699], [1.22, 10.119, 19.256], [6.379, 1.465, 23.46], [6.369, -0.045, 14.507], [5.55, 9.885, 19.592], [9.19, 8.456, 23.52], [2.347, 4.883, 19.894], [8.866, 3.215, 21.706], [3.94, 8.467, 23.518], [8.679, 10.594, 14.43], [5.087, 3.215, 23.097], [1.754, 3.516, 17.644], [2.501, 1.463, 21.993], [8.923, 0.665, 16.975], [3.94, 1.462, 23.518], [0.703, 6.554, 14.413], [1.089, 10.214, 21.507], [6.381, 8.464, 23.464], [8.579, 10.705, 18.852], [4.769, 1.397, 17.336], [3.939, 4.966, 23.528], [5.088, 6.714, 23.097], [6.332, 6.847, 19.42], [6.339, 10.209, 21.504], [4.828, 8.086, 19.345], [7.353, 8.574, 19.923], [2.389, 6.44, 17.601], [1.096, 6.708, 21.514], [10.818, 1.858, 15.864], [1.13, 1.458, 23.467], [8.863, 10.21, 21.71], [8.466, 6.289, 14.567], [1.226, 9.398, 17.081], [6.28, 1.176, 16.142], [10.339, 4.706, 19.386], [3.132, 1.645, 15.897], [1.005, 3.879, 14.329], [4.992, 6.493, 16.498], [9.936, 4.941, 14.203], [6.684, 4.665, 15.54], [6.67, 1.995, 13.938], [7.92, 2.673, 15.894], [6.744, 8.274, 14.847], [10.112, 10.475, 15.599], [2.699, 8.028, 14.877], [2.063, 7.43, 13.192], [8.504, 8.192, 13.47], [1.808, 3.012, 15.853], [8.701, 3.449, 13.914], [3.91, 5.212, 17.332], [1.657, 3.363, 11.118], [7.516, 6.582, 17.554], [4.475, 10.145, 14.48], [7.664, 3.437, 17.919], [3.226, 4.47, 15.757], [0.673, 8.606, 12.637], [6.838, 6.45, 15.767]]}, "run_times": ["melt and quench of 2 cells with the learned potential PET-MAD, 64 runs (170 atoms): 2,291 to 6,774 s each on 4 vCPUs (AMD EPYC, Intel Xeon).", "r²SCAN relaxation, 128 runs (170 atoms): 118 to 1,296 s each on 16 vCPUs (AMD EPYC, Intel Xeon).", "HSE06 single point, 4 runs (170 atoms): 442 to 1,157 s each on 16 vCPUs (AMD EPYC)."]}